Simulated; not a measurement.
{"material": "amorphous SiO₂/largely crystalline HfO₂ with an oxide layer of 75% Ta and 25% Lu", "family": "dipole layers between amorphous silica and largely crystalline hafnia", "design": {"dopant": "Lu", "codopant": "Ta", "share": 75}, "added_cations_1e14_per_cm2": {"Lu": 1.81, "Ta": 5.44}, "method": "Learned potentials made this structure. NEP89 quenched the two films, and PET-MAD relaxed them, and then, with every mass set to 25 u, melted the middle of the stack at 5000 K, held it at 3200 K for 4.5 ps, cooled it to 1400 K in 9 ps and then to 100 K, and relaxed it. r²SCAN at 500 eV (PAW, Γ point, dipole correction) then relaxed it for up to 12 steps, towards 0.12 eV/Å. Atoms tagged 0 stayed where the potentials put them, and those tagged 2 moved as one body. The undoped stacks' and crystalline oxides' values were calculated beforehand in the DFT code, with the same PAW files. A threshold shift is the vacuum step of a blank, which is the same stack with a layer of HfO₂, less this stack's.", "check_against_measurements": "This method missed its check: for six elements, differences between mean shifts were 0.32 V off, where 0.25 was allowed and predicting no change gives 0.44. That supports a large change's direction, and not its size. The other quantities are unchecked. No measured shift was compared for Lu.", "limits": "There is no silicon channel, gate metal or fixed charge, and the layer was put at the interface by hand. The potentials have no explicit long-range electrostatics. PET-MAD's energies favour large dipoles more than r²SCAN's do, so it probably exaggerates differences between layers. The slab's free faces can set its gap. The melt's height is fixed by an assumed volume for each oxide, which the added thickness mostly repeats.", "note": "This is one small glass. Its step scatters from glass to glass by 0.6 to 1.2 V, depending on the layer, so only the mean of many is a prediction. A state's shares are as the DFT code divides it among the atoms, and another division would give other shares.", "zero_of_the_shifts": "The blank only adds HfO₂ to HfO₂, which should shift nothing, yet its vacuum step lies 0.26 ± 0.05 V from that of the stack with no layer, for an unknown cause. So the zero of these shifts is unsure by about that much, and those from the blank were mostly more negative than the measured ones.", "threshold_shift_of_all_cells_V": {"mean": 0.035, "standard_error": 0.078, "cells": 127, "mean_from_the_stack_with_no_layer": 0.296}, "r2SCAN": {"vacuum_step_hafnia_less_silica_eV": -0.154, "slab_gap_eV": 3.184, "highest_filled_state_shares": {"O": 0.94, "Si": 0.0, "Hf": 0.05, "Ta": 0.0, "Lu": 0.0}, "lowest_empty_state_shares": {"O": 0.34, "Si": 0.01, "Hf": 0.02, "Ta": 0.64, "Lu": 0.0}, "threshold_shift_V": -1.339, "largest_force_left_eV_per_angstrom": 1.388, "dopants": {"Lu": {"effective_coordination_number": 4.52, "oxygen_bond_angstrom": 2.129, "share_of_its_oxygens_on_Si": 1.0, "share_of_its_oxygens_on_Hf": 0.12}, "Ta": {"effective_coordination_number": 5.05, "oxygen_bond_angstrom": 1.95, "share_of_its_oxygens_on_Si": 0.19, "share_of_its_oxygens_on_Hf": 0.74}}, "Si_O_Si_bridges": 40, "oxygens_on_one_Si": 16, "O_O_bonds": 0}, "HSE06_on_that_structure": {"vacuum_step_hafnia_less_silica_eV": -0.229, "slab_gap_eV": 4.275}, "structure_from_the_learned_potentials": {"cell_angstrom": [10.5, 10.5, 30.0], "elements": "O Si Si O O Si Si O O Si O O Si O O O O O Si O O O O O O O O O Si O O Si O O O Si Si O O O Si O O O Si O O Si O O Si Si Si O Si O O O O Si O O Si Si Si O Si Si O O O O Hf Hf O Hf Hf O O O Hf Hf O O O O O O O O O O Hf O O O Hf Hf Hf O O O O O O Hf O Hf O O O O O O O O O Hf Hf Hf O O O Hf O O O Hf O O Hf Hf Hf O O Hf O O Hf O O Hf O Hf Ta O Ta Ta O Ta Lu O O O O O Ta O O O O Lu Ta O O O O O O O", "tags": "10001011111010010011000010101010111011110000100001011100011010100010011012111211221212221212222112122111222112121122222121111112121121222211112211111111111111111111111111", "positions_angstrom": [[0.051, 0.035, 10.201], [2.773, 7.508, 6.284], [5.548, 6.995, 7.088], [3.584, 1.217, 8.029], [0.715, 0.816, 12.523], [3.217, 6.475, 8.794], [10.211, 5.101, 10.865], [4.224, 4.58, 12.054], [4.923, 0.796, 10.445], [0.14, 10.411, 13.843], [8.27, 2.507, 9.398], [2.497, 7.604, 7.884], [0.954, 0.402, 17.995], [8.548, 8.969, 6.126], [0.393, 4.509, 6.863], [0.161, 6.584, 14.296], [6.854, 7.806, 7.6], [10.115, 5.268, 9.226], [3.78, 1.57, 9.599], [2.48, 5.215, 13.79], [9.142, 8.653, 8.696], [6.147, 5.694, 6.326], [2.276, 0.732, 5.897], [8.913, 0.657, 7.663], [1.229, 4.745, 11.16], [10.33, 0.14, 5.519], [10.456, 7.315, 20.032], [8.212, 4.478, 7.57], [1.527, 5.726, 14.959], [4.796, 1.503, 5.747], [9.352, 3.798, 11.393], [2.027, 4.667, 6.816], [3.171, 6.943, 10.328], [6.32, 10.312, 12.558], [3.847, 3.127, 9.966], [0.05, 9.358, 9.117], [7.926, 3.274, 10.8], [9.291, 0.332, 14.631], [2.321, 6.792, 15.829], [1.647, 7.364, 12.34], [6.69, 4.342, 7.027], [7.545, 0.778, 5.403], [4.416, 7.71, 6.132], [2.776, 3.269, 6.407], [6.4, 0.703, 11.195], [5.593, 3.934, 8.169], [2.401, 5.958, 5.848], [9.656, 5.201, 7.678], [9.346, 6.672, 7.067], [7.023, 2.161, 11.629], [8.824, 0.057, 6.131], [1.352, 0.261, 11.146], [0.116, 7.369, 12.848], [0.807, 8.091, 9.867], [1.202, 10.078, 6.224], [2.55, 5.073, 8.305], [4.798, 6.534, 8.448], [9.779, 6.458, 11.772], [2.298, 1.398, 10.453], [6.364, 1.635, 6.16], [7.081, 4.61, 10.662], [6.475, 1.238, 7.742], [3.896, 4.427, 13.633], [3.366, 1.736, 6.514], [7.773, 1.135, 8.725], [0.888, 9.844, 7.815], [2.029, 7.969, 10.918], [8.456, 7.984, 7.392], [6.737, 3.186, 5.915], [3.851, 0.238, 13.596], [7.369, 0.157, 9.982], [1.851, 8.677, 5.631], [4.9, 2.91, 20.473], [4.629, 2.164, 24.171], [9.424, 1.953, 20.392], [8.251, 3.568, 20.473], [9.243, 7.92, 18.478], [2.878, 1.015, 24.595], [1.368, 0.164, 14.843], [2.134, 1.301, 17.265], [2.876, 10.081, 23.068], [6.382, 10.08, 23.066], [5.034, 5.141, 14.517], [4.629, 3.417, 22.59], [2.737, 9.082, 17.166], [6.381, 8.707, 24.536], [9.879, 8.706, 24.548], [8.14, 8.669, 22.585], [4.92, 7.186, 17.123], [2.877, 6.268, 24.597], [6.444, 9.897, 20.992], [4.629, 0.692, 22.78], [9.876, 4.826, 23.072], [8.128, 5.945, 22.777], [6.38, 1.015, 24.594], [2.943, 9.698, 20.945], [8.12, 0.318, 20.261], [4.628, 7.414, 24.168], [9.364, 5.64, 15.809], [1.121, 8.668, 22.585], [8.131, 3.419, 22.588], [9.79, 9.883, 20.966], [7.59, 7.013, 18.971], [6.758, 1.992, 20.393], [1.128, 0.696, 22.779], [2.875, 4.828, 23.075], [4.627, 5.942, 22.782], [1.066, 2.516, 20.648], [6.38, 4.62, 20.875], [6.38, 3.456, 24.542], [1.15, 0.727, 19.596], [8.131, 0.695, 22.776], [4.53, 4.279, 19.015], [7.63, 4.071, 18.647], [1.128, 3.417, 22.592], [2.874, 8.708, 24.536], [6.379, 6.267, 24.595], [8.131, 2.162, 24.17], [6.379, 4.828, 23.072], [6.088, 5.773, 19.07], [4.63, 8.667, 22.585], [2.481, 5.341, 18.028], [3.116, 3.311, 16.213], [2.898, 1.373, 15.23], [7.618, 6.589, 15.143], [10.063, 4.516, 20.815], [4.444, 1.981, 18.521], [8.13, 7.414, 24.168], [2.331, 7.51, 19.36], [9.874, 3.454, 24.546], [1.103, 9.058, 20.321], [5.543, 0.712, 17.435], [1.125, 7.415, 24.169], [2.503, 4.94, 20.962], [9.876, 6.263, 24.597], [9.879, 10.076, 23.07], [9.878, 1.011, 24.597], [1.126, 5.943, 22.781], [4.758, 8.944, 20.383], [7.516, 1.51, 17.539], [5.701, 2.552, 16.085], [1.252, 5.637, 19.7], [2.878, 3.457, 24.547], [1.128, 2.161, 24.174], [5.824, 6.507, 15.539], [2.406, 9.523, 11.192], [8.631, 10.442, 16.454], [3.033, 7.404, 17.522], [0.602, 4.625, 15.636], [2.986, 3.383, 18.017], [5.209, 4.746, 10.04], [10.277, 8.934, 13.146], [8.25, 9.826, 18.544], [6.24, 5.158, 16.946], [8.444, 3.867, 15.702], [5.17, 9.743, 18.632], [7.126, 3.349, 16.881], [4.373, 0.209, 15.901], [5.26, 8.131, 14.507], [6.782, 10.337, 15.67], [3.363, 2.86, 13.692], [2.508, 3.29, 11.644], [5.386, 9.992, 14.254], [10.115, 0.891, 17.196], [3.031, 2.286, 20.719], [1.212, 3.476, 18.914], [9.07, 8.67, 16.461], [9.889, 6.237, 17.542], [4.956, 7.072, 19.978], [0.524, 9.308, 18.336]]}, "structure_after_r2SCAN": {"cell_angstrom": [10.5, 10.5, 30.0], "elements": "O Si Si O O Si Si O O Si O O Si O O O O O Si O O O O O O O O O Si O O Si O O O Si Si O O O Si O O O Si O O Si O O Si Si Si O Si O O O O Si O O Si Si Si O Si Si O O O O Hf Hf O Hf Hf O O O Hf Hf O O O O O O O O O O Hf O O O Hf Hf Hf O O O O O O Hf O Hf O O O O O O O O O Hf Hf Hf O O O Hf O O O Hf O O Hf Hf Hf O O Hf O O Hf O O Hf O Hf Ta O Ta Ta O Ta Lu O O O O O Ta O O O O Lu Ta O O O O O O O", "tags": "10001011111010010011000010101010111011110000100001011100011010100010011012111211221212221212222112122111222112121122222121111112121121222211112211111111111111111111111111", "positions_angstrom": [[0.061, 0.041, 10.192], [2.773, 7.508, 6.284], [5.548, 6.995, 7.088], [3.584, 1.217, 8.029], [0.784, 0.831, 12.498], [3.217, 6.475, 8.794], [10.233, 5.09, 10.867], [4.238, 4.55, 12.026], [4.936, 0.793, 10.416], [0.216, 10.356, 13.778], [8.284, 2.513, 9.369], [2.497, 7.604, 7.884], [1.032, 0.216, 17.859], [8.548, 8.969, 6.126], [0.393, 4.509, 6.863], [0.336, 6.631, 14.32], [6.854, 7.806, 7.6], [10.115, 5.268, 9.226], [3.798, 1.586, 9.591], [2.672, 5.302, 13.889], [9.142, 8.653, 8.696], [6.147, 5.694, 6.326], [2.276, 0.732, 5.897], [8.913, 0.657, 7.663], [1.252, 4.728, 11.144], [10.33, 0.14, 5.519], [10.415, 7.2, 19.908], [8.212, 4.478, 7.57], [1.724, 5.836, 15.06], [4.796, 1.503, 5.747], [9.36, 3.789, 11.375], [2.027, 4.667, 6.816], [3.192, 6.947, 10.316], [6.391, 10.32, 12.498], [3.864, 3.133, 9.954], [0.05, 9.358, 9.117], [7.937, 3.302, 10.758], [9.353, 0.283, 14.511], [2.489, 6.907, 15.945], [1.721, 7.321, 12.312], [6.69, 4.342, 7.027], [7.545, 0.778, 5.403], [4.416, 7.71, 6.132], [2.776, 3.269, 6.407], [6.412, 0.734, 11.168], [5.593, 3.934, 8.169], [2.401, 5.958, 5.848], [9.656, 5.201, 7.678], [9.346, 6.672, 7.067], [6.988, 2.219, 11.566], [8.824, 0.057, 6.131], [1.382, 0.257, 11.116], [0.203, 7.334, 12.856], [0.816, 8.089, 9.859], [1.202, 10.078, 6.224], [2.55, 5.073, 8.305], [4.798, 6.534, 8.448], [9.832, 6.425, 11.8], [2.312, 1.39, 10.406], [6.364, 1.635, 6.16], [7.127, 4.662, 10.589], [6.475, 1.238, 7.742], [3.978, 4.387, 13.623], [3.366, 1.736, 6.514], [7.773, 1.135, 8.725], [0.888, 9.844, 7.815], [2.046, 7.965, 10.904], [8.456, 7.984, 7.392], [6.737, 3.186, 5.915], [3.907, 0.173, 13.508], [7.387, 0.162, 9.974], [1.851, 8.677, 5.631], [5.031, 2.91, 20.205], [4.67, 1.983, 23.946], [9.451, 1.828, 20.179], [8.27, 3.438, 20.274], [9.286, 7.784, 18.361], [2.919, 0.835, 24.37], [1.452, 0.026, 14.776], [2.262, 1.05, 17.181], [2.917, 9.901, 22.843], [6.422, 9.899, 22.841], [5.238, 5.011, 14.405], [4.67, 3.236, 22.364], [3.298, 8.921, 17.845], [6.422, 8.526, 24.311], [9.92, 8.525, 24.322], [8.181, 8.488, 22.359], [5.207, 6.816, 16.94], [2.918, 6.087, 24.371], [6.517, 9.694, 20.819], [4.67, 0.512, 22.555], [9.917, 4.646, 22.847], [8.169, 5.764, 22.551], [6.421, 0.834, 24.369], [3.037, 9.607, 20.702], [8.148, 0.182, 20.073], [4.669, 7.234, 23.943], [9.479, 5.508, 15.668], [1.162, 8.488, 22.359], [8.172, 3.238, 22.362], [9.812, 9.731, 20.746], [7.604, 7.014, 19.05], [6.796, 1.87, 20.228], [1.169, 0.515, 22.554], [2.916, 4.647, 22.849], [4.668, 5.761, 22.556], [1.056, 2.39, 20.399], [6.421, 4.523, 20.635], [6.421, 3.276, 24.317], [1.152, 0.552, 19.466], [8.172, 0.515, 22.551], [4.628, 4.325, 18.763], [7.644, 3.922, 18.449], [1.168, 3.237, 22.367], [2.915, 8.527, 24.311], [6.42, 6.086, 24.37], [8.172, 1.982, 23.945], [6.42, 4.648, 22.846], [6.267, 5.675, 18.602], [4.671, 8.486, 22.359], [2.452, 5.204, 17.962], [3.19, 3.118, 16.216], [2.964, 1.278, 15.189], [7.847, 6.517, 14.739], [10.066, 4.381, 20.636], [4.739, 2.041, 18.248], [8.171, 7.234, 23.942], [2.278, 7.237, 19.45], [9.915, 3.274, 24.321], [1.163, 8.903, 20.163], [5.733, 0.701, 17.241], [1.166, 7.235, 23.944], [2.478, 4.698, 20.754], [9.916, 6.082, 24.372], [9.92, 9.896, 22.845], [9.919, 0.831, 24.372], [1.167, 5.762, 22.556], [4.82, 8.861, 20.096], [7.712, 1.418, 17.377], [5.989, 2.469, 15.744], [1.156, 5.473, 19.582], [2.919, 3.276, 24.322], [1.169, 1.981, 23.949], [6.073, 6.45, 15.25], [2.429, 9.518, 11.15], [8.737, 10.273, 16.327], [3.354, 7.13, 17.793], [0.808, 4.692, 15.672], [3.025, 3.263, 18.036], [5.216, 4.769, 10.052], [10.356, 8.912, 13.029], [8.373, 9.696, 18.352], [6.828, 5.113, 16.607], [8.774, 3.644, 15.432], [5.589, 9.86, 18.575], [7.403, 3.212, 16.594], [4.447, 0.099, 15.812], [5.363, 8.04, 14.306], [6.885, 10.206, 15.539], [3.392, 2.841, 13.668], [2.512, 3.254, 11.655], [5.442, 9.916, 14.16], [10.234, 0.734, 17.028], [3.077, 2.321, 19.998], [1.1, 3.348, 18.684], [9.174, 8.497, 16.296], [9.753, 6.031, 17.499], [4.82, 7.036, 19.308], [0.654, 9.108, 18.141]]}, "run_times": ["melt and quench of 2 cells with the learned potential PET-MAD, 64 runs (170 atoms): 3,289 to 6,056 s each on 4 vCPUs (AMD EPYC, Intel Xeon).", "r²SCAN relaxation, 127 runs (170 atoms): 133 to 1,243 s each on 16 vCPUs (AMD EPYC, Intel Xeon).", "HSE06 single point, 4 runs (170 atoms): 658 to 1,104 s each on 16 vCPUs (AMD EPYC, Intel Xeon)."]}